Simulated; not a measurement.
{"formula": "VMnPd2", "space_group": "P4/mmm", "property": "plasma frequency and Fermi velocity", "method": {"name": "r²SCAN", "program": "The DFT code and BoltzTraP2 26.3.1", "known_error": "In our tests on 28 metals, its plasma frequencies missed the measured ones by 13% in the median and were mostly too high, most of all in the magnets Fe and FeSn, at 1.7 and 2.6 times the measured."}, "notes": ["BoltzTraP2 interpolated the bands from 320 irreducible k-points. The sums over the Fermi surface are at 300 K, without spin–orbit coupling. The plasma frequency is Drude's, unscreened. All electrons are taken to have one mean free path λ, which isn't calculated. Correlations that make electrons heavier are left out.", "These are the figures of the magnetic order that is given, and can change much with that order.", "The remaining notes are on the crystal's structure and ground state.", "r²SCAN can give a metal moments that are too large, or that the real one lacks, and can choose the wrong order."], "values": {"plasma_frequency_eV": 4.14, "rms_fermi_velocity_1e5_m_per_s": 3.72, "resistivity_times_mean_free_path_1e-16_ohm_m2": 12.4, "lowest_plasma_frequency_eV": 4.02, "highest_plasma_frequency_eV": 4.38, "resistivity_times_mean_free_path_along_best_axis_1e-16_ohm_m2": 10.7, "resistivity_times_mean_free_path_along_worst_axis_1e-16_ohm_m2": 13.4, "spin_polarisation_of_current_percent": -22}, "structure": {"cell": {"a": 3.921, "c": 3.775}, "sites": [["V", "1a", 0, 0, 0], ["Mn", "1c", 0.5, 0.5, 0], ["Pd", "2e", 0, 0.5, 0.5]], "relaxed_in": "r²SCAN", "starting_structure": "a calculated one from the Alexandria database"}, "ground_state": {"method": "r²SCAN", "program": "dft", "energy_above_hull_meV_per_atom": 7, "magnetic_order": "ferrimagnetic"}, "notes_on_the_results": {"notes": ["The plasma frequency is 4.02 eV in the ab plane and 4.38 along c, with a root mean square of 4.14.", "The resistivity times λ is 13.4 × 10⁻¹⁶ Ω m² in the ab plane and 10.7 along c, with a harmonic mean of 12.4.", "The mean plasma frequency is 2.58 eV for the majority spin and 3.24 eV for the minority spin, which add in squares. In these sums the two spins have 0.07 and 0.62 states per eV and atom, with root-mean-square velocities of 7.26 and 3.07 × 10⁵ m/s. With one relaxation time, the current's spin polarisation is 22%, in favour of the minority spin."]}, "run_times": {"this_property": ["r²SCAN single point with band energies (4 atoms, 3,456 k-points, bands at 129 k-points, spin-polarised): 46 s on 4 vCPUs (AMD EPYC).", "r²SCAN single point with band energies, 2 runs (4 atoms, 3,456 k-points, bands at 320 k-points, spin-polarised): 17 to 22 s each on 16 vCPUs.", "BoltzTraP2, band interpolation and Boltzmann transport, 2 runs (4 atoms, 10 bands): 18 s (129 irreducible k-points) and 20 s (320 irreducible k-points) on 4 vCPUs (AMD EPYC).", "Together these used 16 vCPU-minutes."]}}